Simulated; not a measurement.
{"formula": "Nd(HSeO3)(SeO3)·2H2O", "space_group": "P2_12_12_1", "property": "effective masses", "method": {"name": "r²SCAN+rVV10 without spin–orbit coupling or phonons, as the bare bands' conductivity masses, averaged over each edge's carriers at 300 K", "program": "Our DFT code and BoltzTraP2 26.3.1"}, "notes": ["The layers lie in the ab plane.", "A carrier's mass is the harmonic mean over directions.", "The distance to the next band is the least at one k-point, among the states within 0.1 eV of the edge.", "A density-of-states mass gives the effective density of states at 300 K, and can lie under the conductivity mass where a band isn't parabolic.", "Real 4f levels, which are left out, can lie within the gap, and then take the place of a band edge.", "Coordinates of k are in the reciprocal axes of the conventional cell.", "The remaining notes are on the crystal's structure and ground state.", "Nd is calculated as trivalent, with its 4f electrons held in the core, so their moment and levels are left out. Its PAW file is pslibrary's, regenerated with an added f projector that was set by agreement with VASP.", "The gap in r²SCAN+rVV10 is usually too narrow, but the 4f levels that are left out, above all Pr's and Tb's, can really lie inside a wide gap, and make the real one narrower still."], "caution": "Some of these results are doubtful; see the notes after them.", "structure": {"cell": {"a": 6.63, "b": 7.076, "c": 16.004}, "sites": [["Nd", "4a", 0.1189, 0.1569, 0.2081], ["H", "4a", 0.0155, 0.4764, 0.0985], ["H", "4a", 0.104, 0.0944, 0.9638], ["H", "4a", 0.0815, 0.2504, 0.8954], ["H", "4a", 0.1164, 0.3313, 0.0341], ["H", "4a", 0.2409, 0.1705, 0.5421], ["Se", "4a", 0.1706, 0.3437, 0.4235], ["Se", "4a", 0.1483, 0.3475, 0.725], ["O", "4a", 0.0249, 0.8388, 0.6976], ["O", "4a", 0.1158, 0.231, 0.5206], ["O", "4a", 0.0548, 0.9557, 0.0821], ["O", "4a", 0.1516, 0.218, 0.9473], ["O", "4a", 0.1453, 0.155, 0.3604], ["O", "4a", 0.1229, 0.3817, 0.0921], ["O", "4a", 0.1952, 0.4779, 0.2616], ["O", "4a", 0.1947, 0.8331, 0.2526]], "relaxed_in": "r²SCAN+rVV10", "starting_structure": "a calculated one from the Materials Project"}, "values": {"electron_mass_mₑ": 3.4, "electron_masses_by_direction_mₑ": {"along c": 3.0, "along b": 3.2, "along a": 4.4}, "electron_mass_within_layers_mₑ": 3.7, "electron_density_of_states_mass_mₑ": 4.4, "effective_density_of_conduction_states_at_300_K_per_cm3": 2.3e+20, "conduction_bottom_at": "near k = (0, 0.42, 0)", "distance_to_the_next_conduction_band_eV": 0.0, "hole_mass_mₑ": 6.5, "hole_masses_by_direction_mₑ": {"along c": 5.6, "along a": 6.4, "along b": 7.8}, "hole_mass_within_layers_mₑ": 7.0, "hole_density_of_states_mass_mₑ": 5.4, "effective_density_of_valence_states_at_300_K_per_cm3": 3.1e+20, "valence_top_at": "Γ", "distance_to_the_next_valence_band_eV": 0.0}, "ground_state": {"method": "r²SCAN+rVV10", "program": "our DFT code", "energy_above_hull_meV_per_atom": 0, "magnetic_order_without_4f_moments": "none"}, "notes_on_the_results": {"notes": ["The remaining notes are on the crystal's structure and ground state.", "The crystal's relaxation moved far from the starting structure."], "on_the_method": {"known_error": "We have no test on bands as narrow as its electrons' and holes', whose masses depend strongly on the functional, and whose real carriers often hop as small polarons."}}, "run_times": {"this_property": ["Our DFT code, r²SCAN+rVV10 single point with band energies, 6 runs (64 atoms, 18 k-points): from 26 s (bands at 24 k-points) to 4.3 min (bands at 320 k-points) on 16 vCPUs, summing to 14 min.", "BoltzTraP2, band interpolation and Boltzmann transport (64 atoms, 16 bands, 327 irreducible k-points): 7 s on 4 vCPUs (Intel Xeon).", "Together these used 3.7 vCPU-hours."]}}